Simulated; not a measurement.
{"formula": "LiBe4P3", "space_group": "R-3m", "property": "orbital make-up of the electronic states", "method": {"name": "r²SCAN, with Löwdin's projections of the states", "program": "our DFT code", "known_error": "In our tests on 61 crystals, our DFT code and VASP agreed within 0.05 eV on a centre and 1 point on a share nine times in ten, but another choice of orbitals often changes a share by 10 to 60% of itself, and typically moves a centre by 0.1 eV, or by 0.3 for an early metal's d and 0.7 for a metal's p."}, "notes": ["Our DFT code projects the states on free atoms' orbitals, made orthogonal by Löwdin's method, and our own script averages over energy, so counts and shares are approximate.", "A shell's centre is the mean energy of the middle 80% of its filled states, over all its element's atoms, and its marks are the means around their 10% and 90% points. Its count includes its share of the bonds, so a formally empty shell has one too.", "Energies are from the valence-band top, and states are counted down to −17 eV. A shell may have gaps between its marks, so its centre is a mean and needn't be a level. Weight in a distant band can pull a mark far out, and the centre too.", "The shares of the highest filled and the lowest empty state are means over any states that are degenerate with them. Those within 0.3 eV can differ, since a flatter band nearby can outweigh that state."], "caution": "Some of these results are doubtful; see the notes after them.", "structure": {"cell": {"a": 3.614, "c": 28.302}, "sites": [["Li", "3a", 0, 0, 0], ["Be", "6c", 0, 0, 0.1989], ["Be", "6c", 0, 0, 0.41], ["P", "3b", 0, 0, 0.5], ["P", "6c", 0, 0, 0.2727]], "relaxed_in": "r²SCAN", "starting_structure": "a calculated one, made by putting other elements into a structure from the Materials Project or the Crystallography Open Database and relaxing it with the learned potential PET-OMat"}, "values": {"filled_shells": {"P 3p": {"electrons_per_atom": 3.8, "centre_eV": -3.34, "lower_mark_eV": -6.1, "upper_mark_eV": -1.1}}, "shares_within_0.3_eV_of_the_valence_band_top_percent": {"P 3p": 85, "the rest": 15}, "shares_within_0.3_eV_of_the_conduction_band_bottom_percent": {"P 3p": 2, "the rest": 98}, "shares_of_the_highest_filled_state_percent": {"P 3p": 87, "the rest": 13}, "shares_of_the_lowest_empty_state_percent": {"the rest": 100}}, "ground_state": {"method": "r²SCAN", "program": "our DFT code", "energy_above_hull_meV_per_atom": 15, "magnetic_order": "none"}, "notes_on_the_results": {"notes": ["The rest of the states lies in shells that aren't named, such as most elements' outer s, or in no orbital, as between the atoms. At the conduction-band bottom it is so large that the named shells are a poor description. Most metals' empty p shells aren't projected on, so their neighbours' counts and shares take in part of that weight.", "The remaining notes are on the crystal's structure and ground state.", "At its size, the gap in r²SCAN is typically 20 to 40% too narrow, by our tests, and can be under half the real one."]}, "run_times": {"this_property": ["Our DFT code, r²SCAN single point with density of states (8 atoms, 8×8×8 k-mesh, 18×18×18 k-mesh for the density of states): 10 s on 16 vCPUs (Intel Xeon)."]}}